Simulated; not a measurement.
{"formula": "ZnSnO3", "space_group": "R3c", "property": "core-level binding energy in X-ray photoemission", "of": {"line": "Sn 3d5/2"}, "method": {"name": "HSE06 without the valence electrons' spin–orbit coupling, with a core electron taken out of one atom in a supercell of 80 atoms, and the valence electrons relaxed (ΔSCF)", "program": "our DFT code", "known_error": "In our tests without moments, this calculation in HSE06 put 15 measured lines of elements past Ti too low by 0.4 to 2.8 eV, so only differences between one element's crystals should be set against measurements."}, "notes": ["The hole leaves the supercell charged. Our DFT code adds 0.50 eV for its periodic images, with the electrons' permittivity of 4.2 to 4.4 that it gives in r²SCAN.", "Counted from the valence band's top, an energy tells as much of that top as of the atom's charge, and a spectrum that is counted from the Fermi level would lie higher.", "The energies are the calculation's own, with no measured line to set their scale. In the supercell, our DFT code's search for a lower state of the electrons was off. Satellites, vibrations and surfaces are left out.", "The remaining notes are on the crystal's structure and ground state.", "The gap of an oxide of Zn, Cd, In or tetravalent Sn in r²SCAN is often half the real one."], "caution": "The crystal's structure or ground state is in some doubt; see the notes after the results.", "values": {"binding_energy_from_the_valence_band_top_eV": 480.97, "counted_from": "the valence band's top"}, "structure": {"cell": {"a": 5.27, "c": 14.021}, "sites": [["Zn", "6a", 0, 0, 0], ["Sn", "6a", 0, 0, 0.2179], ["O", "18b", 0.0358, 0.3569, 0.2876]], "relaxed_in": "r²SCAN", "starting_structure": "a calculated one from the Materials Project"}, "ground_state": {"method": "r²SCAN", "program": "our DFT code", "energy_above_hull_meV_per_atom": 32, "magnetic_order": "none"}, "notes_on_the_results": {"notes": ["The same calculation in plain r²SCAN gives 484.30 eV. Part of that difference is the core's own, and alike in all of the element's crystals.", "The remaining notes are on the crystal's structure and ground state.", "Only estimates put some other structures of this formula higher, so one may still be lower. They rest partly on a stored DFT result in VASP's r²SCAN+rVV10, shifted by a fit to the scale of our DFT code's r²SCAN, and partly on a structure that a learned potential relaxed, and DFT didn't."]}, "run_times": {"this_property": ["Our DFT code, HSE06 single point (10 atoms, 4×4×4 k-mesh): 15 s on 16 vCPUs (AMD EPYC).", "Our DFT code, r²SCAN DFPT permittivity and Born charges with their ground state (10 atoms, 196 k-points, 840-point k-mesh for the field's response in a reduced basis): 2.3 min on 16 vCPUs (AMD EPYC).", "pydefect, image-charge correction: 2 s on 4 vCPUs (AMD EPYC).", "Our DFT code, HSE06 ΔSCF core-level binding energy from a ground state and a spin-polarised core-hole run (80 atoms, 2×2×2 k-mesh): 9.7 min on 32 vCPUs (AMD EPYC).", "Our DFT code, r²SCAN single point (10 atoms, 4×4×4 k-mesh): 3 s on 4 vCPUs (AMD EPYC).", "Our DFT code, r²SCAN ΔSCF core-level binding energy from a ground state and a spin-polarised core-hole run (80 atoms, 2×2×2 k-mesh): 37 s on 16 vCPUs (AMD EPYC).", "Together these used 6.0 vCPU-hours."]}}